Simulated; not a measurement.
{"formula": "Mn4CoIrSi2", "space_group": "P-4m2", "property": "Mössbauer parameters", "of": {"nucleus": "193Ir"}, "method": {"name": "r²SCAN", "program": "dft", "known_error": "These runs use the DFT code's usual PAW data, as the ground state did."}, "notes": ["The hyperfine field rests on the calculated magnetic order, leaves out its orbital and dipolar parts, which can be as large, and isn't given as a value. It has hardly been tested at this nucleus, and may be several times off.", "Spin–orbit coupling is left out, which can move the gradients at and beside Ir. In our tests it moved some heavy elements' by next to nothing, and Bi's in Bi₂Se₃ by over half.", "The gradients are those of the magnetic state, whose order, uneven filling of the orbitals or slight distortion can give a site a gradient or an asymmetry that the structure's symmetry forbids.", "The remaining notes are on the crystal's structure and ground state.", "r²SCAN puts the magnetic metals Cr, Fe and Co too low in energy beside many of their compounds, so one that has been made can seem unstable, most of all where that element is among its competing phases.", "r²SCAN can give a metal moments that are too large, or that the real one lacks, and can choose the wrong order.", "r²SCAN's large moments on Mn made several metals' volumes over 5% too large in our tests."], "structure": {"cell": {"a": 4.072, "c": 5.788}, "sites": [["Mn", "1a", 0, 0, 0], ["Mn", "1c", 0.5, 0.5, 0.5], ["Mn", "2g", 0, 0.5, 0.2311], ["Co", "1b", 0.5, 0.5, 0], ["Ir", "1d", 0, 0, 0.5], ["Si", "2g", 0, 0.5, 0.7719]], "relaxed_in": "r²SCAN", "starting_structure": "a calculated one from the Open Quantum Materials Database"}, "values": {"sites": {"Ir": {"isomer_shift_mm_per_s": 0.14, "quadrupole_splitting_mm_per_s": -0.9, "Vzz_1e21_V_per_m2": -5.84, "asymmetry": 0, "Vzz_axis": "along c", "contact_hyperfine_field_T": null}}}, "ground_state": {"method": "r²SCAN", "program": "dft", "energy_above_hull_meV_per_atom": 122, "magnetic_order": "ferrimagnetic"}, "notes_on_the_results": {"notes": ["The parameters are for atoms at rest. Velocities are for the γ ray of 73 keV. The splitting has the sign of eQVzz, for the ground level's tabulated quadrupole moment Q of +751 mb (Stone, IAEA, INDC(NDS)-0833, 2021).", "At Ir the calculation gives a contact hyperfine field of −64.0 T, counted as positive along the crystal's net spin moment.", "By Löwdin's projections in the DFT code, Ir's d orbitals hold 8.16 electrons, and dxy + dx²−y² − (dxz + dyz)/2 − dz² is +0.05, with z along the axis of Vzz. These counts move charge from anions to cations, so they compare only between sites with like neighbours, and to about 0.03 electron. A positive imbalance makes Vzz more positive, but uneven p orbitals, which aren't counted, often outweigh it.", "The isomer shift is against Ir metal, from the density at the nucleus by a straight line that is fitted to the measured shifts of 7 sites. So few sites make the known error itself unsure, and five of them are complex ions, which we calculated in salts of our own choice."]}, "run_times": {"this_property": ["r²SCAN single point with electric field gradients (8 atoms, 3,920 k-points, spin-polarised): 4.5 min on 4 vCPUs (Intel Xeon).", "r²SCAN single point with electric field gradients on a coarser k-mesh as a check (8 atoms, 1,936 k-points, spin-polarised): 3.1 min on 4 vCPUs (Intel Xeon).", "r²SCAN single point (8 atoms, 864 k-points, spin-polarised): 99 s on 4 vCPUs (AMD EPYC).", "Together these used 37 vCPU-minutes."]}}